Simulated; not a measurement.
{"formula": "RbNa5Te3", "space_group": "Cmcm", "property": "relaxed structure and formation energy", "method": {"name": "r²SCAN+rVV10", "program": "dft"}, "notes": ["A learned potential took the relaxation's first steps, and DFT finished it. No distortion of lower symmetry was looked for, except any that an order of spins or orbitals brings, so the crystal may be unstable against one.", "The values with spin–orbit coupling rest on a further run, with no atom moved. All the others leave it out.", "The hull is built from a list of measured and predicted phases of these elements, in the same method. Most of those were relaxed by a learned potential and then loosely by DFT, which in a few left the potential's cell as it was.", "A label such as Na1 counts that element's sites, in the structure's order.", "The formation energy is relative to bcc Rb, bcc Na and trigonal Te.", "Our list of phases has no other structure of this formula, so none was compared.", "The gap in r²SCAN+rVV10 is typically 20 to 30% too narrow, by our tests.", "With spin–orbit coupling a gap in r²SCAN+rVV10 is usually too narrow, so it needn't be nearer the real one than the gap without."], "values": {"formation_energy_eV_per_atom": -1.1, "energy_above_hull_meV_per_atom": 38, "cohesive_energy_eV_per_atom": 2.66, "band_gap_eV": 2.46, "gap_is_direct": true, "least_direct_gap_eV": 2.46, "density_g_per_cm3": 3.26, "volume_Å3_per_atom": 33.0, "magnetic_order": "none", "formation_energy_with_spin_orbit_eV_per_atom": -1.094, "band_gap_with_spin_orbit_eV": 2.25, "least_direct_gap_with_spin_orbit_eV": 2.25, "dimensions_of_bonding": 3, "is_polar": false, "nearest_neighbours_Å": {"Na–Te": 3.04, "Na–Na": 3.14, "Rb–Te": 3.77}, "neighbours": {"Rb": "5 Te (4 at 3.77 and 1 at 3.98 Å) [RbTe₅ square pyramid]", "Na1": "6 Na (4 at 3.27 and 2 at 3.36 Å) and 6 Te (4 at 3.35 and 2 at 3.83 Å) [NaTe₆ octahedron, uneven bonds, angles 84 to 96°]", "Na2": "4 Te (1 at 3.05, 1 at 3.16 and 2 at 3.22 Å) and 1 Na at 3.36 Å [NaTe₄ tetrahedron, angles 102 to 127°]", "Na3": "4 Te (2 at 3.04, 1 at 3.05 and 1 at 3.09 Å) and 3 Na (1 at 3.14 and 2 at 3.27 Å) [NaTe₄ tetrahedron, angles 93 to 115°]", "Te1": "8 Na (4 at 3.04, 2 at 3.16 and 2 at 3.83 Å) and 1 Rb at 3.98 Å", "Te2": "7 Na at 3.05 to 3.35 Å and 2 Rb at 3.77 Å"}, "lowest_mixture_of_other_formulas": [{"formula": "Na2Te", "space_group": "Fm-3m", "share_of_atoms": 0.667, "formation_energy_eV_per_atom": -1.104, "structure_is_from": "the Materials Project"}, {"formula": "RbNaTe", "space_group": "Pnma", "share_of_atoms": 0.333, "formation_energy_eV_per_atom": -1.207, "structure_is_by_analogy": true}], "energy_above_that_mixture_meV_per_atom": 38}, "structure": {"cell": {"a": 5.002, "b": 16.757, "c": 14.173}, "sites": [["Rb", "4c", 0, 0.1505, 0.25], ["Na", "4a", 0, 0, 0], ["Na", "8f", 0, 0.1929, 0.5653], ["Na", "8f", 0, 0.4559, 0.1391], ["Te", "4c", 0, 0.9128, 0.25], ["Te", "8f", 0, 0.3744, 0.5531]], "relaxed_in": "r²SCAN+rVV10", "before_relaxation": {"source": "a calculated one from the Alexandria database", "space_group": "Cmcm", "cell": {"a": 5.056, "b": 17.023, "c": 14.456}, "sites": [["Rb", "4c", 0, 0.1434, 0.25], ["Na", "4a", 0, 0, 0], ["Na", "8f", 0, 0.1932, 0.566], ["Na", "8f", 0, 0.4545, 0.1388], ["Te", "4c", 0, 0.9122, 0.25], ["Te", "8f", 0, 0.3747, 0.5526]]}}, "notes_on_the_results": {"notes": ["Through its 6 Te, Na1 shares faces with 6 Na, edges with 2 Na, and corners with 16 Na (Na–Te–Na 113 to 168°). Through its 4 Te, Na2 shares a face with 1 Na, edges with 4 Na, and corners with 14 Na (Na–Te–Na 102 to 168°). Through its 4 Te, Na3 shares faces with 2 Na, edges with 4 Na, and corners with 12 Na (Na–Te–Na 111 to 154°). That count leaves out Rb.", "The relaxed crystal is itself among the listed phases, one from Alexandria.", "No moments survive from a start with parallel spins.", "The band gap is direct, at Γ."], "on_the_method": {"known_error": "On compounds with a large volume per atom in our tests, it missed measured formation enthalpies by 0.06 eV per atom and volumes by 1.7% on average. Its competing phases and elements may have used any of our builds. Put on one zero, their energies agreed within 0.13 meV per atom in nine of ten, but about one magnetic run in fifty ended in another state."}}, "run_times": {"relaxation_and_ground_state": ["The learned potential PET-MAD, first guess at the structure, which DFT may not use (18 atoms): 12 s on 4 vCPUs (AMD EPYC).", "r²SCAN+rVV10 single point, 2 runs (18 atoms): 20 s (12 k-points) and 38 s (20 k-points, spin-polarised) on 4 vCPUs (Intel Xeon).", "r²SCAN+rVV10 single point (18 atoms, 80 k-points): 8 s on 16 vCPUs (AMD EPYC).", "r²SCAN+rVV10 relaxation (18 atoms, 20 k-points, 4 steps): 23 s on 16 vCPUs (Intel Xeon).", "r²SCAN+rVV10 single point with band energies, 2 runs (18 atoms, 24 k-points): 9 s (bands at 8 k-points) and 13 s (bands at 28 k-points) on 16 vCPUs (Intel Xeon).", "r²SCAN+rVV10+SOC single point with band energies, 2 runs (18 atoms, 12 k-points): 38 s (bands at 9 k-points) and 43 s (with a search for the band edges over many further k-points) on 16 vCPUs (Intel Xeon).", "Together these used 40 vCPU-minutes."]}}